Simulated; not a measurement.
{"formula": "Sc2TaNbGe2", "space_group": "P-4m2", "property": "optical response and colour of a metal", "method": {"name": "r²SCAN", "program": "dft", "known_error": "In our tests on 21 metals, its reflectance near 633 nm missed the measured one by 4 percentage points in the median, but by 19 to 28 in copper, TiN and AuAl₂, and in an earlier test by 38 in VN."}, "notes": ["The spectrum is that of independent particles, without local fields or spin–orbit coupling. The free electrons' damping isn't calculated, but taken as 0.1 eV. The transitions between bands are smeared by 0.1 eV, and their lifetimes, which would smooth peaks and dips, are left out.", "A reflectance is a flat surface's at normal incidence, and the colour is that of its mirror reflection in daylight. They and ε are means over polarisations. The film is free-standing and has that mean ε, and the sunlight is AM1.5G. The sphere is far smaller than the wavelength, and a value for a range is a mean over photon energy.", "These are the figures of the magnetic order that is given, and can change much with that order. The plasma energy and colour can be far off if the moments are false.", "The lowest plasmon is taken as the first energy at which ε₁ rises through zero with an ε₂ under 2, or under 5 if that zero is sharp. The strongest peak of energy loss can lie far higher. Over 8 eV ε₁ often grazes zero, so the plasmon can be many eV wide, and another zero could have counted. Its energy hasn't been tested against measurement.", "The remaining notes are on the crystal's structure and ground state.", "r²SCAN can give a metal moments that are too large, or that the real one lacks, and can choose the wrong order."], "structure": {"cell": {"a": 3.912, "c": 7.44}, "sites": [["Sc", "2g", 0, 0.5, 0.3524], ["Ta", "1a", 0, 0, 0], ["Nb", "1b", 0.5, 0.5, 0], ["Ge", "2g", 0, 0.5, 0.7369]], "relaxed_in": "r²SCAN", "starting_structure": "a calculated one from the Open Quantum Materials Database"}, "values": {"unscreened_plasma_energy_of_free_electrons_eV": 3.44, "least_unscreened_plasma_energy_over_polarisations_eV": 2.52, "polarisation_of_plasmon_and_onset": "across c", "lowest_plasmon_eV": 17.53, "interband_onset_eV": null, "reflectance_percent": {"450 nm": 51, "550 nm": 50, "633 nm": 52, "650 nm": 53}, "permittivity_at_633_nm": {"ε1": 3.9, "ε2": 21}, "interband_ε2": {"0.5 eV": 36, "0.75 eV": 22, "1 eV": 18, "1.25 eV": 20, "1.5 eV": 23, "2 eV": 20, "3 eV": 17, "5 eV": 8.0}, "colour_CIELAB": {"L*": 76, "a*": 2, "b*": 0, "C*": 2}, "sunlight_absorbed_by_an_opaque_piece_percent": 48, "daylight_through_a_10_nm_film_percent": 23, "width_of_hyperbolic_range_eV": 0.0, "absorption_of_a_small_sphere_in_water_um2_per_um3": {"400 to 700 nm": 12, "700 to 1350 nm": 4.7}, "mean_interband_ε2_from_800_to_2500_nm": 22}, "ground_state": {"method": "r²SCAN", "program": "dft", "energy_above_hull_meV_per_atom": 0, "magnetic_order": "ferromagnetic"}, "notes_on_the_results": {"notes": ["The free electrons' plasma energy is 3.44 eV (3.8 across c and 2.5 along c). The plasmon is given for light polarised across c, where the crystal conducts best. That polarisation's ε₁ first rises through zero at 1.03 eV, but with an ε₂ of 23 that is too damped to count as a plasmon. The lowest zero that is sharp, or has little loss, is the plasmon at 17.53 eV.", "Up to 8 eV, the mean ε₂ of the transitions between bands has local peaks of 24 at 1.8 eV and 9.8 at 5.3 eV. For light polarised across c, the ε₂ of the transitions between bands is already over 1 at 0.3 eV, the lowest energy that is looked at, so no onset is given. A clear window, in which it stays under 1 just above the plasmon, is looked for only where the plasmon lies under 5 eV.", "At 633 nm, depending on the polarisation, it reflects 50% across c and 56% along c, a contrast of 6 points.", "The absorption of a small sphere of it in water has no strong, clear peak between 0.5 and 5 eV, but rises to 47 μm² per μm³ by 5 eV. The sphere's plasmon needs ε₁ near −3.5 and a small ε₂.", "From 6.08 eV to 7.19 eV, ε₁ is negative for one polarisation and positive for another, and that is the widest of several such stretches. But to count as hyperbolic it has to be larger in size than ε₂ in both, and no such range is 0.05 eV wide. Within that stretch it comes nearest at 6.80 eV, where ε is −3.7 + 9.2i across c and 2.0 + 8.5i along c."]}, "run_times": {"this_property": ["r²SCAN single point with independent-particle optics (6 atoms, 784 k-points, 196-point k-mesh for the optics, 94 bands, k·p interpolation between the k-points, spin-polarised): 91 s on 4 vCPUs (AMD EPYC)."]}}